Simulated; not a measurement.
{"material": "A free film of wurtzite (P6₃mc) AlN with (0001) faces, 7 layers of cations thick, in a 2×2 cell, at its crystal's own lattice, with 3 × (OH⁻ added on the polarisation's positive face and H⁺ added on its negative one) in the cell, doped with 1 × (1 In for Al) in the cell", "series": ["A free film of a compound in the phase wurtzite (P6₃mc) with (0001) faces, 7 layers of cations thick, in a 2×2 cell, at its crystal's own lattice, with 3 × (OH⁻ added on the polarisation's positive face and H⁺ added on its negative one) in the cell, doped with 1 × (1 In for the host's cation) in the cell. What changes is the compound.", "A free film of wurtzite (P6₃mc) AlN with (0001) faces, 7 layers of cations thick, in a 2×2 cell, at its crystal's own lattice, with 3 × (OH⁻ added on the polarisation's positive face and H⁺ added on its negative one) in the cell, doped with 1 × (a dopant's neutral group) in the cell. What changes is the dopant."], "method": "Plane-wave PAW DFT in VASP 6.6.1, with static nuclei and a 600 eV cutoff, on a neutral periodic film of Al27InN28H6O3 with 14 Å of vacuum and a dipole correction. It was cut from the crystal's r²SCAN+rVV10 structure (indexed on a cell of 3.102, 3.102 and 4.970 Å at 90.0°, 90.0° and 120.0°), with a face of 6.203 × 6.203 Å at 60.0°. Energies are on a 3×3 k-mesh. Levels are on a 2×2 one with Γ, which can miss a band's edge, and so are HSE06's energies, as differences from r²SCAN+rVV10's. One-shot HSE06 is HSE06's energy and levels on r²SCAN+rVV10's orbitals, without self-consistency. There is no vibrational energy, substrate or electrode. The cell has 28 cation sites, 4 in each layer, so the dopants aren't dilute. At each depth the learned potential PET-MAD, with an electrostatic term of ours, searched their sites and surroundings, from the undoped film's r²SCAN+rVV10 structure. The dopants stay in the named layers of cations, or for an anion beside them, and anything that only balances their charge may lie about a layer further. The middle is only 3 layers under a face's, so it isn't the bulk. The faces' water and hydroxyls start as in the undoped film. Their protons may move, and their O may be replaced or taken, but they weren't otherwise searched again. A vacancy is the undoped film's site that ends empty, so one at an adsorbed water's or hydroxyl's place means that this has filled the vacancy in the lattice. r²SCAN+rVV10 relaxed the lowest few, with every atom free and steps from PET-MAD, and the other functionals' values are single points on the lowest that keeps the phase, or failing that the lowest. For the solution energy the undoped film takes up 1 cation of wurtzite InN and gives off 1 cation of wurtzite AlN. By our own mark, a doped film keeps its phase if the bonds of the half of its cations that lie furthest from the dopants are, as vectors, within 0.16 Å of the undoped film's on average.", "known_errors": ["r²SCAN+rVV10's segregation energies, against 4 estimated from annealed surfaces (Y in ZrO2 and Al2O3, Ca in MgO and Mg in Al2O3): 143% off on average (our mark is 50%), and 3 are too large in size; 4 of 4 have the right sign. This missed our marks. Their trends across dopants, and the solution energies, are unchecked.", "The crystals' ionisation energies in HSE06, one-shot or self-consistent, against 9 from photoemission on oxides and GaN: 7% off on average (our mark is 10%), and 3 are too large in size; the changes between them are 71% off (mark 50%), and 24 of 27 go the right way. This missed our marks.", "A search with twice the effort, from another seed, found a lower form, by over 0.05 eV a cell, in 3 of 35 of the dopants' depths that keep their phase. The largest gain was 1.05 eV a cell, or 70% of their mean solution energy.", "With hydrogen on the faces, the levels depend on which of several nearly tied arrangements is lowest. In 33 of our first 94 watered films with several forms, those within 0.1 eV of each other differed by over 0.5 eV in the vacuum's step, and by up to 1.9 eV, or 30% of an ionisation energy.", "In PBEsol, Quantum ESPRESSO's energies for each area differ from VASP's by 1.1% on average, in 82 of our bare films.", "On average over the 39 of our bare AlN films that had both, one-shot HSE06 differs from self-consistent HSE06 by 0.2% in the energy for each area, +0.12 eV (+1.9%) in the ionisation energy and +0.01 eV (+0.3%) in the gap.", "A dopant's own empty level may be further off. One-shot gaps are wider than self-consistent ones by 10% in TiO2, 32% in CeO2, and within 5% of them in our other compounds that had both.", "A doped film often has several nearly tied forms, and which is lowest can change the vacuum's step by 1 eV, or as much as its whole size."], "thickness_at_the_crystal's_density_nm": 1.74, "the_polarisation's_positive_face": "top", "segregation_energy_eV_per_In": {"about": "The film's energy with the dopants there, over that with them in its middle.", "in the top layer": {"r²SCAN+rVV10": -1.254, "r²SCAN": -1.278, "PBEsol": -1.037, "LDA": -1.033, "one-shot HSE06": -1.22, "methods_agree_on_the_sign": "yes"}, "in the bottom layer": {"r²SCAN+rVV10": -0.045, "r²SCAN": -0.064, "PBEsol": -0.082, "LDA": -0.089, "one-shot HSE06": -0.089, "methods_agree_on_the_sign": "yes"}}, "about_the_edges": "Against the vacuum beside each face. The film's own edges are its last filled and first empty levels, wherever in the film they lie.", "the_undoped_film's_own_edges_eV": {"r²SCAN+rVV10": {"top": {"ionisation_energy": 5.37, "electron_affinity": 2.67}, "bottom": {"ionisation_energy": 3.49, "electron_affinity": 0.79}, "gap": 2.7}, "one-shot HSE06": {"top": {"ionisation_energy": 6.02, "electron_affinity": 2.7}, "bottom": {"ionisation_energy": 4.14, "electron_affinity": 0.82}, "gap": 3.32}}, "about_the_sites": "Coordinations are Hoppe's effective ones, with their weighted bond lengths, and charges are Bader's.", "with_the_dopants": {"in the top layer": {"search": "PET-MAD relaxed 352 starts, of which 0 left the phase, and r²SCAN+rVV10 relaxed 3. Of PET-MAD's starts, 4 came from the forms that like dopants or hosts take. The others ended +0.03 and +0.23 eV from this one.", "r²SCAN+rVV10_change_in_the_bonds_far_from_them_A": 0.0, "that_change_in_each_layer_from_the_top_A": [0.16, 0.02, 0.0, 0.0, 0.0, 0.0, 0.0], "solution_energy_eV_per_In": {"r²SCAN+rVV10": -0.49, "r²SCAN": -0.47, "PBEsol": -0.321, "LDA": -0.449, "one-shot HSE06": -0.45, "methods_agree_on_the_sign": "yes"}, "change_from_the_undoped_film_in_the_top's_vacuum_over_the_bottom's_eV": {"r²SCAN+rVV10": 0.05, "r²SCAN": 0.06, "PBEsol": 0.04, "LDA": 0.05}, "the_film's_own_edges_eV": {"r²SCAN+rVV10": {"top": {"ionisation_energy": 4.64, "electron_affinity": 2.72}, "bottom": {"ionisation_energy": 2.7, "electron_affinity": 0.78}, "gap": 1.92}, "one-shot HSE06": {"top": {"ionisation_energy": 5.3, "electron_affinity": 2.75}, "bottom": {"ionisation_energy": 3.36, "electron_affinity": 0.82}, "gap": 2.54}}, "r²SCAN+rVV10_sites": [{"what": "In", "depth_under_the_top_layer_A": -0.44, "coordination": 5.1, "bond_A": 2.197, "bader_charge_e": 1.77}]}, "in the middle": {"search": "PET-MAD relaxed 175 starts, of which 0 left the phase, and r²SCAN+rVV10 relaxed 2. Of PET-MAD's starts, 1 came from the forms that like dopants or hosts take. The others ended +0.04 eV from this one.", "r²SCAN+rVV10_change_in_the_bonds_far_from_them_A": 0.01, "that_change_in_each_layer_from_the_top_A": [0.01, 0.02, 0.07, 0.11, 0.05, 0.01, 0.0], "solution_energy_eV_per_In": {"r²SCAN+rVV10": 0.764, "r²SCAN": 0.809, "PBEsol": 0.715, "LDA": 0.584, "one-shot HSE06": 0.77, "methods_agree_on_the_sign": "yes"}, "change_from_the_undoped_film_in_the_top's_vacuum_over_the_bottom's_eV": {"r²SCAN+rVV10": -0.24, "r²SCAN": -0.24, "PBEsol": -0.23, "LDA": -0.23}, "the_film's_own_edges_eV": {"r²SCAN+rVV10": {"top": {"ionisation_energy": 5.38, "electron_affinity": 2.43}, "bottom": {"ionisation_energy": 3.74, "electron_affinity": 0.79}, "gap": 2.95}, "one-shot HSE06": {"top": {"ionisation_energy": 6.02, "electron_affinity": 2.46}, "bottom": {"ionisation_energy": 4.38, "electron_affinity": 0.82}, "gap": 3.56}}, "r²SCAN+rVV10_sites": [{"what": "In", "depth_under_the_top_layer_A": 7.71, "coordination": 4.0, "bond_A": 2.076, "bader_charge_e": 1.52}]}, "in the bottom layer": {"search": "PET-MAD relaxed 352 starts, of which 0 left the phase, and r²SCAN+rVV10 relaxed 2. Of PET-MAD's starts, 4 came from the forms that like dopants or hosts take. The others ended +0.14 eV from this one.", "r²SCAN+rVV10_change_in_the_bonds_far_from_them_A": 0.0, "that_change_in_each_layer_from_the_top_A": [0.0, 0.0, 0.0, 0.01, 0.02, 0.06, 0.19], "solution_energy_eV_per_In": {"r²SCAN+rVV10": 0.719, "r²SCAN": 0.744, "PBEsol": 0.633, "LDA": 0.496, "one-shot HSE06": 0.681, "methods_agree_on_the_sign": "yes"}, "change_from_the_undoped_film_in_the_top's_vacuum_over_the_bottom's_eV": {"r²SCAN+rVV10": 0.01, "r²SCAN": 0.01, "PBEsol": 0.01, "LDA": 0.0}, "the_film's_own_edges_eV": {"r²SCAN+rVV10": {"top": {"ionisation_energy": 5.37, "electron_affinity": 2.87}, "bottom": {"ionisation_energy": 3.49, "electron_affinity": 0.99}, "gap": 2.5}, "one-shot HSE06": {"top": {"ionisation_energy": 6.02, "electron_affinity": 2.81}, "bottom": {"ionisation_energy": 4.14, "electron_affinity": 0.92}, "gap": 3.22}}, "r²SCAN+rVV10_sites": [{"what": "In", "depth_under_the_top_layer_A": 15.26, "coordination": 4.0, "bond_A": 2.071, "bader_charge_e": 1.55}]}}, "r²SCAN+rVV10_structure_with_the_dopants_in_the_top_layer": {"cell_A": [[6.203, 0.0, 0.0], [3.102, 5.372, 0.0], [0.0, 0.0, 32.9]], "fractional_positions": {"H": "0.3710 0.1512 0.7878; 0.5929 0.2172 0.7846; 0.0643 0.9939 0.7834; 0.6689 0.6625 0.2123; 0.6690 0.1656 0.2123; 0.1655 0.1657 0.2122", "N": "0.4991 0.1505 0.7685; 0.0420 0.9927 0.7529; 0.6406 0.6569 0.7019; 0.1854 0.1610 0.6912; 0.8319 0.8318 0.6237; 0.8325 0.3346 0.6215; 0.3367 0.8263 0.6208; 0.3402 0.3298 0.6196; 0.1674 0.1640 0.5457; 0.1651 0.6657 0.5457; 0.6684 0.6651 0.5454; 0.6702 0.1625 0.5454; 0.3344 0.3314 0.4699; 0.8345 0.3313 0.4698; 0.3342 0.8309 0.4698; 0.8346 0.8310 0.4694; 0.1675 0.1647 0.3941; 0.6678 0.1649 0.3941; 0.6678 0.6642 0.3941; 0.1679 0.6644 0.3935; 0.8315 0.8328 0.3181; 0.3358 0.8328 0.3180; 0.3358 0.3284 0.3180; 0.8344 0.3313 0.3180; 0.1677 0.6647 0.2440; 0.6676 0.6650 0.2433; 0.6676 0.1646 0.2433; 0.1680 0.1646 0.2433", "O": "0.0264 0.4627 0.7535; 0.6522 0.2015 0.6959; 0.1973 0.6390 0.6927", "In": "0.8120 0.8354 0.7363", "Al": "0.8848 0.3185 0.7217; 0.3115 0.3335 0.7204; 0.2998 0.8479 0.7129; 0.6645 0.6633 0.6438; 0.6667 0.1699 0.6413; 0.1712 0.6581 0.6380; 0.1716 0.1645 0.6366; 0.8322 0.8317 0.5654; 0.8324 0.3331 0.5644; 0.3362 0.8289 0.5640; 0.3368 0.3305 0.5632; 0.1664 0.6653 0.4885; 0.1674 0.1643 0.4885; 0.6682 0.6649 0.4883; 0.6690 0.1634 0.4883; 0.8344 0.3313 0.4128; 0.3340 0.3320 0.4127; 0.3340 0.8308 0.4126; 0.8352 0.8308 0.4124; 0.1696 0.1637 0.3371; 0.6667 0.1639 0.3371; 0.6667 0.6665 0.3371; 0.1678 0.6646 0.3358; 0.8344 0.3314 0.2616; 0.8468 0.8252 0.2606; 0.3281 0.8252 0.2606; 0.3281 0.3438 0.2606"}}, "run_times": ["a crystal's r²SCAN+rVV10 relaxation in VASP, with steps from PET-MAD, 2 runs (4 atoms): 162 to 5,168 s each on 8 vCPUs (AMD EPYC, Intel Xeon).", "a search of the faces with the learned potential PET-MAD, 4 runs (14 to 65 atoms): 182 to 377 s each on 16 vCPUs (AMD EPYC, Intel Xeon).", "a film's r²SCAN+rVV10 relaxation in VASP, with steps from PET-MAD, 9 runs (65 atoms): 506 to 1,482 s each on 32 vCPUs (AMD EPYC, Intel Xeon).", "a search of the dopants' sites with the learned potential PET-MAD, 10 runs (65 atoms): 75 to 152 s each on 32 vCPUs (AMD EPYC, Intel Xeon).", "a search of the dopants' sites with the learned potential PET-MAD, 3 runs (65 atoms): 21 to 143 s each on 8 vCPUs (AMD EPYC).", "a film's single points in VASP, in r²SCAN+rVV10, r²SCAN, PBEsol and the LDA, with Bader's charges by critic2, 4 runs (65 atoms): 884 to 1,203 s each on 32 vCPUs (AMD EPYC, Intel Xeon).", "a film's one-shot HSE06 single point in VASP, after one in r²SCAN+rVV10, 4 runs (65 atoms): 595 to 815 s each on 16 vCPUs (AMD EPYC, Intel Xeon).", "a crystal's single points in VASP, in r²SCAN+rVV10, r²SCAN, PBEsol and the LDA, with Bader's charges by critic2, 3 runs (4 to 16 atoms): 229 to 544 s each on 8 vCPUs (AMD EPYC).", "a crystal's one-shot HSE06 single point in VASP, after one in r²SCAN+rVV10, 3 runs (4 to 16 atoms): 73 to 423 s each on 8 vCPUs (AMD EPYC)."]}